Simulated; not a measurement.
{"formula": "Li2BaBe4O6", "space_group": "P4/ncc", "property": "band gap", "method": {"name": "HSE06, without phonons or spin–orbit coupling, but for the values that name the coupling", "program": "dft", "known_error": "In our tests on four oxides of alkali or alkaline-earth metals to which it gave over 4 eV, HSE06 was 1.0 to 1.7 eV narrower than the measured band gap."}, "notes": ["HSE06's band edges were sought on its k-mesh, at points where the ground state's bands lie at or near their edges, and where its own levels pointed to a narrower gap. So a place that symmetry doesn't fix is usually taken from those bands, and is only rough.", "Coordinates of k are in the reciprocal axes of the conventional cell.", "In hindsight, the tests on four oxides probably overstate HSE06's error by about a fifth, since for Li₂O and CaO they set its indirect gap against a measured one that is probably direct. With its direct gaps for those two, HSE06 is about 0.8 to 1.35 eV too narrow."], "values": {"band_gap_eV": 6.9, "gap_type": "indirect", "valence_top_at": "near k = (0.5, 0.5, 0.33)", "conduction_bottom_at": "Z", "least_direct_gap_eV": 7.02, "least_direct_gap_at": "near k = (0, 0, 0.4)", "band_gap_with_spin_orbit_eV": 6.9}, "measured": ["Measured: band gap 3.8 eV (undoped)."], "structure": {"origin_choice": 2, "cell": {"a": 7.265, "c": 8.869}, "sites": [["Li", "8f", 0.1351, 0.8649, 0.25], ["Ba", "4c", 0.25, 0.25, 0.1739], ["Be", "16g", 0.0336, 0.6205, 0.0773], ["O", "8f", 0.5972, 0.4028, 0.25], ["O", "16g", 0.0057, 0.6595, 0.546]], "relaxed_in": "r²SCAN", "starting_structure": "a calculated one from the Open Quantum Materials Database"}, "ground_state": {"method": "r²SCAN", "program": "dft", "energy_above_hull_meV_per_atom": 0, "band_gap_eV": 5.84, "magnetic_order": "none"}, "notes_on_the_results": {"notes": ["Spin–orbit coupling doesn't change the gap in r²SCAN on this structure, and so is taken not to change HSE06's."]}, "run_times": {"this_property": ["HSE06 single point with band energies (52 atoms, 3×3×3 k-mesh, bands at 8 k-points): 45 s on 16 vCPUs (AMD EPYC).", "r²SCAN+SOC single point with band energies (52 atoms, 36 k-points, with a search for the band edges over many further k-points): 33 s on 16 vCPUs (AMD EPYC).", "Together these used 21 vCPU-minutes.", "Of these, the runs added for a study of the band edges with spin–orbit coupling (methods run: r²SCAN+SOC) used 8.8 vCPU-minutes.", "A calculation may also rest on runs that weren't added for it."]}}